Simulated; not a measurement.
{"material": "amorphous Sn₀.₉La₀.₁O₁.₉₅ on SiGe", "family": "amorphous insulators on silicon, germanium and other cubic channels", "design": {"channel": "SiGe", "host": "Sn", "guest": "La", "share": 0.1, "nitrogen": 0}, "what": "one periodic stack of amorphous Sn₀.₉La₀.₁O₁.₉₅ and SiGe(001), with two interfaces", "formula": "La4Sn38Ge44O98Si44", "method": "A stack is periodic, with two abrupt interfaces on SiGe(001), and has no native oxide, interlayer, hydrogen or fixed charge. The insulator has just enough extra anions to take the electrons of the faces' cut bonds. The channel is an unstrained, ordered cell of eight atoms, and not a random alloy. The insulator was melted and quenched between the faces by the learned potential PET-MAD, with every mass set to 25 u, under restraints that keep the channel whole, its back bonds free of anions, the anions apart and the film unpolarised. Then r²SCAN relaxed it for up to about eight steps at one k-point, with the channel's inner planes held, and lined up the two sides by the potentials at their atoms. The insulator's edges are medians over 6 cells of the glass alone, which PET-MAD quenched and r²SCAN relaxed. They are from PBE0 with 1/ε∞ of exact exchange, in one snapshot of PET-MAD's zero-point and 300 K vibrations. The channel's edges are HSE06's at r²SCAN's lattice, with the valence edge raised as spin–orbit coupling raises r²SCAN's. The code is our DFT code, but for the channel's lattice and spin–orbit shift and the glass's ε∞, which are VASP's.", "check_against_measurements": {"summary": "This method failed its check, against internal photoemission from one group on 12 channels and photoemission from seven groups on silicon. Between channels, a change in the insulator's conduction edge over the channel's valence edge was 0.68 eV off (root mean square), where 0.5 was allowed and predicting no change gives 0.70. A change of insulator was 0.69 eV off for electrons, against 0.64, and 0.87 for holes, against 0.92. Without silica, both were about twice as far off as predicting no change. Against internal photoemission, the conduction edges of insulators other than silica lay 0.5 eV too low on silicon, on average, and 0.5 eV too high on germanium. Barriers for holes were 0.7 eV too high on average, and Al₂O₃'s and HfO₂'s on silicon 0.9 to 2.3 eV too high. Nine of the alloy channels weren't compared, SiGe among them. The channel's gap, which the barrier for electrons subtracts, is unchecked, as are the density, the permittivity and the bonds.", "properties": {}}, "caveats": ["The potential feels no long-range field, and it sets where the ions near the interface end up, and so the interface's dipole. Melting eight pairs again in r²SCAN moved their mean barriers by up to 0.7 eV, and the standard errors leave that out.", "A stack has a gap if r²SCAN gives it over 0.3 eV at its one k-point. The others are averaged in, and the mean is unsound if they are the majority.", "By our own rule, a cell is partly crystallised if its cations' strongest Bragg peak is over half a perfect crystal's. Glassy ones have 0.15 to 0.4 of it, and some lie between.", "The hybrid's gaps of these glasses can miss those of real films by about 2 eV either way. Silica's is 9.9 eV against a measured 8.9 (Afanas'ev and Stesmans, 2000)."], "this_stack": {"electron_barrier_ev": -0.817, "hole_barrier_ev": 3.297, "r2scan_gap_at_one_k_point_ev": 0.471}, "mean_of_all_stacks": {"electron_barrier_ev": -0.892, "hole_barrier_ev": 3.372, "percent_with_a_gap": 50.0}, "partly_crystallised": false, "strongest_bragg_peak_of_the_cations": 0.228, "mean_atom_of_the_channel_faces": {"bonds_to_insulator_anions": 2.25, "bonds_to_insulator_cations": 0.062, "bonds_along_the_face": 0.0, "share_with_under_four_bonds": 0.062}, "largest_force_left_ev_angstrom": 0.416, "quench_ps": 14.7, "structure_from_learned_potential": {"lattice_angstrom": [[11.106, 0.0, 0.0], [0.0, 11.106, 0.0], [0.0, 0.0, 31.321]], "sites_fractional": [["Si", 0.9787, 0.9841, 0.4479], ["Ge", 0.2686, 0.2701, 0.4407], ["Si", 0.0228, 0.5333, 0.4431], ["Ge", 0.2207, 0.7507, 0.4417], ["Si", 0.4923, 0.0402, 0.4536], ["Ge", 0.7352, 0.2172, 0.4458], ["Si", 0.5023, 0.4517, 0.456], ["Ge", 0.7808, 0.7647, 0.4458], ["Si", 0.1192, 0.3842, 0.4013], ["Ge", 0.3787, 0.1278, 0.3979], ["Si", 0.1092, 0.8866, 0.3993], ["Ge", 0.3597, 0.6413, 0.3959], ["Si", 0.6248, 0.3675, 0.403], ["Ge", 0.8802, 0.1182, 0.4003], ["Si", 0.6218, 0.8589, 0.4033], ["Ge", 0.8835, 0.6268, 0.3979], ["Si", 0.003, 0.2495, 0.357], ["Ge", 0.2455, 0.001, 0.3559], ["Si", 0.0039, 0.7531, 0.3538], ["Ge", 0.244, 0.4982, 0.354], ["Si", 0.5063, 0.2512, 0.3549], ["Ge", 0.7426, 0.9974, 0.3569], ["Si", 0.5048, 0.7481, 0.3541], ["Ge", 0.7454, 0.4992, 0.3575], ["Si", 0.1223, 0.125, 0.3103], ["Ge", 0.3778, 0.375, 0.3103], ["Si", 0.1223, 0.625, 0.3103], ["Ge", 0.3778, 0.875, 0.3103], ["Si", 0.6223, 0.125, 0.3103], ["Ge", 0.8778, 0.375, 0.3103], ["Si", 0.6223, 0.625, 0.3103], ["Ge", 0.8778, 0.875, 0.3103], ["Si", 0.0027, 0.0, 0.2659], ["Ge", 0.2472, 0.25, 0.2659], ["Si", 0.0027, 0.5, 0.2659], ["Ge", 0.2472, 0.75, 0.2659], ["Si", 0.5027, 0.0, 0.2659], ["Ge", 0.7472, 0.25, 0.2659], ["Si", 0.5027, 0.5, 0.2659], ["Ge", 0.7472, 0.75, 0.2659], ["Si", 0.1223, 0.375, 0.2216], ["Ge", 0.3778, 0.125, 0.2216], ["Si", 0.1223, 0.875, 0.2216], ["Ge", 0.3778, 0.625, 0.2216], ["Si", 0.6223, 0.375, 0.2216], ["Ge", 0.8778, 0.125, 0.2216], ["Si", 0.6223, 0.875, 0.2216], ["Ge", 0.8778, 0.625, 0.2216], ["Si", 0.0027, 0.25, 0.1773], ["Ge", 0.2472, 0.0, 0.1773], ["Si", 0.0027, 0.75, 0.1773], ["Ge", 0.2472, 0.5, 0.1773], ["Si", 0.5027, 0.25, 0.1773], ["Ge", 0.7472, 0.0, 0.1773], ["Si", 0.5027, 0.75, 0.1773], ["Ge", 0.7472, 0.5, 0.1773], ["Si", 0.1223, 0.125, 0.133], ["Ge", 0.3778, 0.375, 0.133], ["Si", 0.1223, 0.625, 0.133], ["Ge", 0.3778, 0.875, 0.133], ["Si", 0.6223, 0.125, 0.133], ["Ge", 0.8778, 0.375, 0.133], ["Si", 0.6223, 0.625, 0.133], ["Ge", 0.8778, 0.875, 0.133], ["Si", 0.009, 0.9945, 0.0896], ["Ge", 0.2441, 0.2503, 0.0884], ["Si", 0.0044, 0.4968, 0.0882], ["Ge", 0.2532, 0.7461, 0.0876], ["Si", 0.505, 0.9966, 0.0875], ["Ge", 0.7548, 0.2441, 0.0873], ["Si", 0.5069, 0.4984, 0.0882], ["Ge", 0.7471, 0.7461, 0.0879], ["Si", 0.1235, 0.3757, 0.0418], ["Ge", 0.3687, 0.1179, 0.0469], ["Si", 0.1192, 0.8642, 0.044], ["Ge", 0.4042, 0.643, 0.0435], ["Si", 0.6237, 0.3672, 0.0436], ["Ge", 0.9174, 0.144, 0.0461], ["Si", 0.6235, 0.8674, 0.0417], ["Ge", 0.8821, 0.6231, 0.046], ["Si", 0.0693, 0.2692, 0.9777], ["Ge", 0.2357, 0.9975, 0.9959], ["Si", 0.0126, 0.7262, 0.9971], ["Ge", 0.2813, 0.4994, 0.0006], ["Si", 0.4772, 0.2551, 0.0042], ["Ge", 0.7751, 0.013, 0.0089], ["Si", 0.498, 0.8415, 0.9782], ["Ge", 0.7511, 0.5019, 0.0007], ["Sn", 0.8867, 0.515, 0.8251], ["O", 0.5822, 0.4972, 0.4958], ["O", 0.4491, 0.7186, 0.9537], ["O", 0.9828, 0.8047, 0.7639], ["O", 0.9834, 0.3799, 0.7959], ["O", 0.925, 0.8078, 0.9694], ["O", 0.6433, 0.5355, 0.5787], ["O", 0.667, 0.6027, 0.9662], ["Sn", 0.9549, 0.0238, 0.6705], ["O", 0.567, 0.2207, 0.5481], ["Sn", 0.1261, 0.5422, 0.9123], ["O", 0.5707, 0.3603, 0.7175], ["O", 0.4276, 0.4919, 0.6301], ["O", 0.653, 0.1196, 0.0018], ["O", 0.7555, 0.7137, 0.5009], ["Sn", 0.0149, 0.7748, 0.836], ["O", 0.2067, 0.4791, 0.539], ["O", 0.5811, 0.9134, 0.9442], ["O", 0.7187, 0.7445, 0.5888], ["O", 0.7877, 0.2822, 0.7324], ["O", 0.8191, 0.6858, 0.8291], ["O", 0.6614, 0.8943, 0.7767], ["Sn", 0.2606, 0.4148, 0.5957], ["Sn", 0.4309, 0.0802, 0.7169], ["O", 0.0955, 0.6286, 0.9721], ["Sn", 0.1821, 0.2116, 0.6934], ["O", 0.5017, 0.7812, 0.5443], ["O", 0.4052, 0.9368, 0.5939], ["O", 0.2028, 0.23, 0.7898], ["O", 0.4192, 0.2571, 0.852], ["Sn", 0.8698, 0.3476, 0.9123], ["O", 0.6175, 0.1094, 0.4587], ["Sn", 0.5824, 0.8743, 0.5993], ["O", 0.8584, 0.4404, 0.9667], ["O", 0.509, 0.4163, 0.9051], ["O", 0.7025, 0.7156, 0.7061], ["O", 0.4774, 0.903, 0.7215], ["O", 0.951, 0.4855, 0.4847], ["O", 0.4807, 0.1947, 0.9562], ["O", 0.9657, 0.2315, 0.8731], ["Sn", 0.744, 0.1385, 0.55], ["O", 0.8324, 0.1565, 0.6569], ["O", 0.3493, 0.2438, 0.7216], ["O", 0.6172, 0.663, 0.8803], ["O", 0.1948, 0.9707, 0.5616], ["O", 0.7932, 0.2258, 0.4977], ["O", 0.7571, 0.2821, 0.5918], ["O", 0.1204, 0.633, 0.4592], ["O", 0.0458, 0.6111, 0.8126], ["O", 0.53, 0.2616, 0.6415], ["Sn", 0.5289, 0.5791, 0.9253], ["Sn", 0.3971, 0.8463, 0.7767], ["O", 0.71, 0.2562, 0.9161], ["O", 0.4228, 0.0422, 0.5011], ["O", 0.8811, 0.8826, 0.4633], ["Sn", 0.6905, 0.2652, 0.6752], ["O", 0.771, 0.4137, 0.8609], ["O", 0.1064, 0.3572, 0.7217], ["La", 0.7703, 0.7952, 0.9199], ["O", 0.4889, 0.1301, 0.7802], ["O", 0.0644, 0.1649, 0.6464], ["Sn", 0.6321, 0.0976, 0.9381], ["Sn", 0.889, 0.7051, 0.7193], ["O", 0.4293, 0.5672, 0.4402], ["O", 0.2015, 0.5762, 0.6279], ["O", 0.9607, 0.5055, 0.8884], ["Sn", 0.9303, 0.3917, 0.73], ["Sn", 0.6126, 0.6441, 0.5306], ["O", 0.9441, 0.2196, 0.9567], ["O", 0.9148, 0.4002, 0.6647], ["O", 0.6741, 0.443, 0.6491], ["O", 0.1186, 0.9204, 0.8231], ["Sn", 0.6893, 0.6222, 0.6413], ["Sn", 0.937, 0.2627, 0.6126], ["O", 0.6151, 0.1206, 0.7133], ["Sn", 0.1271, 0.9203, 0.7594], ["O", 0.047, 0.6023, 0.7054], ["O", 0.2965, 0.5262, 0.9419], ["La", 0.1881, 0.5493, 0.7591], ["O", 0.1937, 0.4266, 0.8638], ["O", 0.2684, 0.3288, 0.6523], ["Sn", 0.6068, 0.0209, 0.8249], ["Sn", 0.4217, 0.3806, 0.6831], ["O", 0.2847, 0.8047, 0.6628], ["Sn", 0.0974, 0.1329, 0.5398], ["O", 0.9553, 0.594, 0.5769], ["O", 0.8545, 0.544, 0.7551], ["O", 0.2337, 0.2032, 0.4914], ["O", 0.9975, 0.2874, 0.5437], ["O", 0.5202, 0.9015, 0.4401], ["O", 0.4882, 0.7045, 0.7969], ["Sn", 0.3512, 0.8979, 0.5335], ["Sn", 0.33, 0.1298, 0.8193], ["O", 0.5678, 0.1079, 0.8797], ["Sn", 0.647, 0.7409, 0.8225], ["O", 0.2024, 0.1473, 0.8698], ["O", 0.2842, 0.7919, 0.4911], ["O", 0.7054, 0.1702, 0.8155], ["O", 0.3805, 0.3657, 0.9934], ["Sn", 0.2351, 0.9439, 0.6276], ["O", 0.24, 0.7683, 0.7617], ["O", 0.632, 0.9553, 0.6516], ["O", 0.0448, 0.0419, 0.4882], ["O", 0.6756, 0.8866, 0.8588], ["O", 0.1621, 0.1535, 0.9719], ["O", 0.9275, 0.0989, 0.5756], ["Sn", 0.284, 0.8307, 0.9018], ["La", 0.3211, 0.2999, 0.9153], ["Sn", 0.0191, 0.5502, 0.6417], ["O", 0.7973, 0.0067, 0.9492], ["O", 0.141, 0.7114, 0.8854], ["O", 0.8709, 0.6554, 0.6547], ["O", 0.3517, 0.542, 0.7088], ["O", 0.3765, 0.9104, 0.9893], ["O", 0.2458, 0.2145, 0.5716], ["Sn", 0.3579, 0.6477, 0.6547], ["O", 0.0653, 0.401, 0.606], ["Sn", 0.5814, 0.3691, 0.5911], ["O", 0.528, 0.7167, 0.6384], ["Sn", 0.6259, 0.2617, 0.7675], ["O", 0.2932, 0.0078, 0.7619], ["Sn", 0.8887, 0.775, 0.5575], ["Sn", 0.0328, 0.4638, 0.5403], ["Sn", 0.1012, 0.2881, 0.8372], ["O", 0.4255, 0.9563, 0.8286], ["O", 0.8499, 0.9025, 0.7008], ["O", 0.1156, 0.3703, 0.9434], ["Sn", 0.6063, 0.305, 0.8629], ["Sn", 0.3882, 0.2294, 0.5295], ["O", 0.1836, 0.9388, 0.9433], ["O", 0.5888, 0.3911, 0.8074], ["O", 0.0608, 0.9094, 0.6404], ["O", 0.6782, 0.9767, 0.5578], ["La", 0.0177, 0.0455, 0.9109], ["O", 0.4067, 0.3402, 0.4699], ["O", 0.0693, 0.0588, 0.7219], ["O", 0.9307, 0.8718, 0.8792], ["O", 0.2928, 0.0664, 0.6714], ["Sn", 0.6646, 0.8986, 0.71], ["O", 0.4164, 0.3846, 0.5613]]}, "structure_after_r2scan": {"lattice_angstrom": [[11.106, 0.0, 0.0], [0.0, 11.106, 0.0], [0.0, 0.0, 31.321]], "sites_fractional": [["Si", 0.9773, 0.989, 0.446], ["Ge", 0.2676, 0.2727, 0.4402], ["Si", 0.0215, 0.5359, 0.4414], ["Ge", 0.2198, 0.752, 0.4402], ["Si", 0.4922, 0.0445, 0.452], ["Ge", 0.7326, 0.2226, 0.4436], ["Si", 0.5009, 0.4544, 0.4554], ["Ge", 0.7804, 0.7708, 0.4448], ["Si", 0.1188, 0.3854, 0.4009], ["Ge", 0.3757, 0.1307, 0.3971], ["Si", 0.1083, 0.888, 0.3989], ["Ge", 0.3591, 0.6435, 0.3953], ["Si", 0.6231, 0.3715, 0.4022], ["Ge", 0.8781, 0.1232, 0.3993], ["Si", 0.6207, 0.8598, 0.4028], ["Ge", 0.8809, 0.63, 0.3972], ["Si", 0.0033, 0.2503, 0.356], ["Ge", 0.2454, 0.0006, 0.3551], ["Si", 0.0036, 0.7538, 0.3532], ["Ge", 0.2452, 0.4993, 0.3538], ["Si", 0.5058, 0.252, 0.3544], ["Ge", 0.7424, 0.9966, 0.3567], ["Si", 0.5049, 0.748, 0.3538], ["Ge", 0.7454, 0.4997, 0.3564], ["Si", 0.1223, 0.125, 0.3103], ["Ge", 0.3778, 0.375, 0.3103], ["Si", 0.1223, 0.625, 0.3103], ["Ge", 0.3778, 0.875, 0.3103], ["Si", 0.6223, 0.125, 0.3103], ["Ge", 0.8778, 0.375, 0.3103], ["Si", 0.6223, 0.625, 0.3103], ["Ge", 0.8778, 0.875, 0.3103], ["Si", 0.0027, 0.0, 0.2659], ["Ge", 0.2472, 0.25, 0.2659], ["Si", 0.0027, 0.5, 0.2659], ["Ge", 0.2472, 0.75, 0.2659], ["Si", 0.5027, 0.0, 0.2659], ["Ge", 0.7472, 0.25, 0.2659], ["Si", 0.5027, 0.5, 0.2659], ["Ge", 0.7472, 0.75, 0.2659], ["Si", 0.1223, 0.375, 0.2216], ["Ge", 0.3778, 0.125, 0.2216], ["Si", 0.1223, 0.875, 0.2216], ["Ge", 0.3778, 0.625, 0.2216], ["Si", 0.6223, 0.375, 0.2216], ["Ge", 0.8778, 0.125, 0.2216], ["Si", 0.6223, 0.875, 0.2216], ["Ge", 0.8778, 0.625, 0.2216], ["Si", 0.0027, 0.25, 0.1773], ["Ge", 0.2472, 0.0, 0.1773], ["Si", 0.0027, 0.75, 0.1773], ["Ge", 0.2472, 0.5, 0.1773], ["Si", 0.5027, 0.25, 0.1773], ["Ge", 0.7472, 0.0, 0.1773], ["Si", 0.5027, 0.75, 0.1773], ["Ge", 0.7472, 0.5, 0.1773], ["Si", 0.1223, 0.125, 0.133], ["Ge", 0.3778, 0.375, 0.133], ["Si", 0.1223, 0.625, 0.133], ["Ge", 0.3778, 0.875, 0.133], ["Si", 0.6223, 0.125, 0.133], ["Ge", 0.8778, 0.375, 0.133], ["Si", 0.6223, 0.625, 0.133], ["Ge", 0.8778, 0.875, 0.133], ["Si", 0.0075, 0.9964, 0.0896], ["Ge", 0.2438, 0.2506, 0.0892], ["Si", 0.9992, 0.5, 0.0881], ["Ge", 0.2482, 0.7505, 0.0879], ["Si", 0.5048, 0.0003, 0.0869], ["Ge", 0.75, 0.2486, 0.0879], ["Si", 0.5059, 0.4989, 0.0877], ["Ge", 0.7486, 0.7484, 0.0875], ["Si", 0.1075, 0.3626, 0.0448], ["Ge", 0.3703, 0.1262, 0.0455], ["Si", 0.1168, 0.8665, 0.0429], ["Ge", 0.3857, 0.6322, 0.0443], ["Si", 0.6223, 0.3704, 0.042], ["Ge", 0.9215, 0.1566, 0.0494], ["Si", 0.6349, 0.8799, 0.0412], ["Ge", 0.8805, 0.625, 0.0434], ["Si", 0.0767, 0.2873, 0.9755], ["Ge", 0.2435, 0.9954, 0.9985], ["Si", 0.0155, 0.7284, 0.9956], ["Ge", 0.2738, 0.5062, 0.9945], ["Si", 0.4732, 0.2662, 0.0031], ["Ge", 0.7815, 0.0295, 0.0082], ["Si", 0.5036, 0.8493, 0.9795], ["Ge", 0.7408, 0.5099, 0.9992], ["Sn", 0.8883, 0.5276, 0.8239], ["O", 0.582, 0.502, 0.4946], ["O", 0.4447, 0.7381, 0.9507], ["O", 0.9804, 0.8176, 0.7634], ["O", 0.9832, 0.3908, 0.795], ["O", 0.9296, 0.806, 0.9654], ["O", 0.6444, 0.542, 0.5768], ["O", 0.6453, 0.6106, 0.9685], ["Sn", 0.9532, 0.0343, 0.6689], ["O", 0.5655, 0.2263, 0.547], ["Sn", 0.1313, 0.5555, 0.9084], ["O", 0.5678, 0.3681, 0.7163], ["O", 0.4262, 0.4994, 0.6285], ["O", 0.6623, 0.1368, 0.0001], ["O", 0.7566, 0.7169, 0.4996], ["Sn", 0.0177, 0.7898, 0.8351], ["O", 0.2047, 0.4853, 0.5372], ["O", 0.5801, 0.9286, 0.9453], ["O", 0.7179, 0.7526, 0.5872], ["O", 0.7858, 0.2926, 0.7316], ["O", 0.815, 0.6943, 0.8291], ["O", 0.6571, 0.9028, 0.7759], ["Sn", 0.2583, 0.4204, 0.5939], ["Sn", 0.4293, 0.0896, 0.715], ["O", 0.1064, 0.6363, 0.97], ["Sn", 0.1793, 0.2219, 0.6928], ["O", 0.5012, 0.788, 0.5416], ["O", 0.4053, 0.9467, 0.5917], ["O", 0.2003, 0.2374, 0.7877], ["O", 0.4192, 0.2647, 0.8491], ["Sn", 0.8684, 0.3611, 0.9106], ["O", 0.6184, 0.1112, 0.4561], ["Sn", 0.5813, 0.8826, 0.5973], ["O", 0.8469, 0.467, 0.9608], ["O", 0.511, 0.4228, 0.9033], ["O", 0.7012, 0.7253, 0.7039], ["O", 0.4761, 0.9118, 0.7195], ["O", 0.9487, 0.4907, 0.483], ["O", 0.482, 0.2033, 0.9554], ["O", 0.9688, 0.2428, 0.8731], ["Sn", 0.7431, 0.1465, 0.5482], ["O", 0.8294, 0.1685, 0.655], ["O", 0.3477, 0.2539, 0.72], ["O", 0.6089, 0.6696, 0.8809], ["O", 0.1942, 0.9808, 0.5593], ["O", 0.7921, 0.2305, 0.4954], ["O", 0.7577, 0.2939, 0.5882], ["O", 0.12, 0.6339, 0.4575], ["O", 0.0457, 0.6252, 0.8118], ["O", 0.5279, 0.2706, 0.6399], ["Sn", 0.5134, 0.5867, 0.9253], ["Sn", 0.3971, 0.8563, 0.7749], ["O", 0.7128, 0.2652, 0.9138], ["O", 0.4223, 0.0473, 0.4991], ["O", 0.8798, 0.8883, 0.4623], ["Sn", 0.6876, 0.2744, 0.6744], ["O", 0.7731, 0.4235, 0.8582], ["O", 0.104, 0.3691, 0.7203], ["La", 0.7692, 0.8054, 0.9195], ["O", 0.4873, 0.1397, 0.7779], ["O", 0.0615, 0.1771, 0.6452], ["Sn", 0.6352, 0.1096, 0.9377], ["Sn", 0.8886, 0.7174, 0.7176], ["O", 0.4237, 0.5671, 0.4398], ["O", 0.2007, 0.5851, 0.6249], ["O", 0.9653, 0.5149, 0.8864], ["Sn", 0.928, 0.4016, 0.7294], ["Sn", 0.6118, 0.6503, 0.5291], ["O", 0.9479, 0.2452, 0.9558], ["O", 0.9151, 0.4134, 0.6641], ["O", 0.6736, 0.4513, 0.6477], ["O", 0.1219, 0.9324, 0.8206], ["Sn", 0.6889, 0.6317, 0.6403], ["Sn", 0.9344, 0.2726, 0.6112], ["O", 0.6146, 0.1277, 0.7112], ["Sn", 0.1259, 0.9305, 0.7572], ["O", 0.0487, 0.6197, 0.7029], ["O", 0.3108, 0.5411, 0.9366], ["La", 0.1875, 0.5621, 0.7576], ["O", 0.1948, 0.4357, 0.8614], ["O", 0.2652, 0.3383, 0.6509], ["Sn", 0.6061, 0.029, 0.8241], ["Sn", 0.4193, 0.3895, 0.6815], ["O", 0.2835, 0.8126, 0.6599], ["Sn", 0.0953, 0.1389, 0.5383], ["O", 0.9547, 0.6039, 0.5746], ["O", 0.8564, 0.5562, 0.7536], ["O", 0.2324, 0.208, 0.4909], ["O", 0.9986, 0.2949, 0.5414], ["O", 0.5177, 0.9054, 0.4379], ["O", 0.4857, 0.7141, 0.7959], ["Sn", 0.3492, 0.903, 0.5317], ["Sn", 0.3284, 0.1378, 0.817], ["O", 0.5698, 0.1167, 0.879], ["Sn", 0.642, 0.746, 0.8235], ["O", 0.2024, 0.1565, 0.8677], ["O", 0.2778, 0.7979, 0.4898], ["O", 0.7053, 0.1768, 0.8136], ["O", 0.3751, 0.3744, 0.9904], ["Sn", 0.235, 0.9543, 0.6258], ["O", 0.2402, 0.7785, 0.7595], ["O", 0.6326, 0.9618, 0.6498], ["O", 0.0423, 0.0499, 0.486], ["O", 0.6723, 0.8939, 0.8583], ["O", 0.1644, 0.1722, 0.9671], ["O", 0.9251, 0.1085, 0.5742], ["Sn", 0.2948, 0.8394, 0.9021], ["La", 0.3233, 0.3035, 0.9135], ["Sn", 0.0187, 0.5611, 0.6402], ["O", 0.803, 0.0183, 0.9478], ["O", 0.1477, 0.7241, 0.8831], ["O", 0.8706, 0.666, 0.6526], ["O", 0.3502, 0.5514, 0.707], ["O", 0.3825, 0.9084, 0.997], ["O", 0.2446, 0.2225, 0.5708], ["Sn", 0.3566, 0.6559, 0.6526], ["O", 0.0613, 0.4108, 0.6042], ["Sn", 0.5807, 0.3771, 0.5896], ["O", 0.5264, 0.7234, 0.6359], ["Sn", 0.6242, 0.2697, 0.7665], ["O", 0.2925, 0.0175, 0.7596], ["Sn", 0.8877, 0.7843, 0.5569], ["Sn", 0.0306, 0.472, 0.5385], ["Sn", 0.1014, 0.2968, 0.8356], ["O", 0.4246, 0.9668, 0.8267], ["O", 0.8489, 0.9123, 0.6995], ["O", 0.1301, 0.3958, 0.9451], ["Sn", 0.6069, 0.3153, 0.8617], ["Sn", 0.3873, 0.2339, 0.529], ["O", 0.1964, 0.9486, 0.9437], ["O", 0.5893, 0.3999, 0.806], ["O", 0.0611, 0.9202, 0.6396], ["O", 0.6794, 0.9842, 0.5559], ["La", 0.0216, 0.0575, 0.9135], ["O", 0.4077, 0.3405, 0.469], ["O", 0.0673, 0.0707, 0.7204], ["O", 0.9328, 0.8847, 0.8783], ["O", 0.2917, 0.0773, 0.6696], ["Sn", 0.6637, 0.909, 0.709], ["O", 0.4151, 0.3914, 0.5598]]}, "definitions": "The barrier for holes is the channel's valence edge less the insulator's, and that for electrons is the insulator's conduction edge less the channel's. By our own rule, the glass's valence edge passes over one filled level for every 20 anions, which in oxides usually puts it 0.2 to 0.7 eV under the highest, and with nitrogen can put it further. Its conduction edge passes over up to as many empty levels that are spread over fewer than ten atoms.", "run_times": ["r²SCAN and HSE06 on the channel's crystal in our DFT code (8 atoms): 40 s on 16 vCPUs (AMD EPYC).", "melt, quench and vibrations of the glass with PET-MAD, 6 runs (109 atoms): 833 to 1,962 s each on 4 vCPUs (AMD EPYC, Intel Xeon).", "r²SCAN relaxation of the glass in our DFT code, 6 runs (109 atoms): 320 to 971 s each on 16 vCPUs (Intel Xeon).", "levels of the glass in our DFT code, once with HSE06 and twice with dielectric-dependent PBE0, 6 runs (109 atoms): 353 to 1,019 s each on 16 vCPUs (AMD EPYC, Intel Xeon).", "melt and quench of the insulator on the channel with PET-MAD, 10 runs (228 atoms): 591 to 2,009 s each on 16 vCPUs (AMD EPYC, Intel Xeon).", "r²SCAN relaxation of the stack in our DFT code, 10 runs (228 atoms): 285 to 948 s each on 16 vCPUs (AMD EPYC, Intel Xeon)."]}